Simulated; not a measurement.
{"formula": "Ca2MnCrN4", "space_group": "Pmmn", "property": "band gap", "method": {"name": "HSE06, without phonons or spin–orbit coupling", "program": "dft", "known_error": "In our tests on 44 magnetic insulators of 3d metals, HSE06 missed the measured gap, mostly an edge of absorption, by 0.7 eV on average, and was usually too wide."}, "notes": ["HSE06's band edges were sought on its k-mesh, at points where the ground state's bands lie at or near their edges, and where its own levels pointed to a narrower gap. So a place that symmetry doesn't fix is usually taken from those bands, and is only rough.", "HSE06 can hold up moments and open a false gap in a compound that is really a metal, as many with one d electron or a mixed valence are.", "Coordinates of k are in the reciprocal axes of the conventional cell.", "The remaining notes are on the crystal's structure and ground state.", "r²SCAN can give a metal moments that are too large, or that the real one lacks, and can choose the wrong order."], "caution": "The crystal's structure or ground state is in some doubt; see the notes after the results.", "values": {"band_gap_eV": 1.03, "gap_type": "indirect", "valence_top_at": "near k = (0.27, 0.5, 0.5)", "conduction_bottom_at": "Γ", "least_direct_gap_eV": 1.4, "least_direct_gap_at": "zone-boundary point k = (0, 0.5, 0.5)"}, "structure": {"origin_choice": 2, "cell": {"a": 5.526, "b": 6.746, "c": 5.696}, "sites": [["Ca", "4e", 0.25, 0.497, 0.2302], ["Mn", "2a", 0.25, 0.25, 0.7675], ["Cr", "2b", 0.25, 0.75, 0.7974], ["N", "4e", 0.25, 0.5273, 0.6423], ["N", "4f", -0.0051, 0.25, 1.0107]], "relaxed_in": "r²SCAN", "starting_structure": "a calculated one from the Alexandria database"}, "ground_state": {"method": "r²SCAN", "program": "dft", "energy_above_hull_meV_per_atom": 81, "band_gap_eV": 0.0, "magnetic_order": "antiferromagnetic"}, "notes_on_the_results": {"notes": ["The structure was relaxed as a metal's, since r²SCAN leaves it no gap.", "The remaining notes are on the crystal's structure and ground state.", "The ground state's bands, in r²SCAN, touch or overlap only slightly, and that functional can close a real gap."]}, "run_times": {"this_property": ["HSE06 single point with band energies (16 atoms, 90 k-points, bands at 5 k-points, spin-polarised): 97 s on 16 vCPUs (AMD EPYC)."]}}